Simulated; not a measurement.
{"material": "amorphous Pr₀.₆Zr₀.₄O₁.₀₃N₀.₄₄ on 4H-SiC", "family": "amorphous insulators on GaN and silicon carbide", "design": {"channel": "4H-SiC", "host": "Pr", "guest": "Zr", "share": 0.4, "nitrogen": 0.3}, "what": "one periodic stack of amorphous Pr₀.₆Zr₀.₄O₁.₀₃N₀.₄₄ and 4H-SiC(0001), with two interfaces", "formula": "Pr22Zr15C120H24N20O45Si120", "method": "Quenched from the melt with the learned potential PET-MAD, and partly relaxed in r²SCAN (our DFT code) with the channel's inner planes held. The barriers use this stack's line-up, HSE06 edges for the channel, and dielectric-dependent PBE0 edges for the vibrating glass. The channel is two mirrored halves, whose backs are capped with hydrogen and face each other across a gap.", "check_against_measurements": {"summary": "Barriers for holes were compared with 18 photoemission values from three groups, mostly of simple oxides on GaN. A change of insulator within one group's values was 0.63 eV off, against 1.03 eV for predicting no change, but among the metal oxides alone it was hardly better than predicting no change. Barriers for electrons failed the same check (1.6 eV off, no better than no change), and oxynitrides, the interface's own dipole and the other properties are unchecked.", "properties": {"barrier for holes": {"bar": "missed, with an error in a change of 0.63 eV, where 0.5 was allowed and predicting no change gives 1.03", "least_change_taken_as_resolved": "0.65 eV"}}, "failed": {"barrier for electrons": "an error in a change of 1.63 eV, against a bar of 0.50 and 1.60 for predicting no change"}}, "known_limit": "Against 12 measured cases on GaN and SiC, ten of this method's conduction edges were within about 0.8 eV, as often high as low. MgO's was about 3 eV too low, and that of an oxide of Al and Ti 1.5 eV too high. So a change in the barrier for electrons between insulators was no better than predicting none. Where our DFT code holds a lanthanide's 4f shell in the core, it uses pslibrary's PAW files with an added f projector. That projector was set by agreement with VASP, so a repeat in VASP isn't wholly independent.", "caveats": ["The learned potential treated Pr as La. DFT has Pr with its 4f shell in the core, so the edges leave out any 4f levels.", "By our own rule, a cell is partly crystallised if its cations' strongest Bragg peak is over half a perfect crystal's. Glassy ones have 0.15 to 0.4 of it, and some lie between.", "The hybrid's gaps of these glasses can miss those of real films by about 2 eV either way. Silica's is 9.9 eV against a measured 8.9 (Afanas'ev and Stesmans, 2000), and MgO's barriers on GaN are 2.3 eV for holes and 0.1 for electrons, against a measured 1.2 and 2.8 (Supardan and colleagues, 2019)."], "quench_ps": 13.8, "partly_crystallised": false, "strongest_bragg_peak_of_the_cations": 0.354, "barriers_ev": {"electrons": -0.402, "holes": 0.986}, "r2scan_gap_at_one_k_point_ev": 1.604, "largest_force_left_ev_angstrom": 0.125, "structure_from_learned_potential": {"lattice_angstrom": [[9.228, 5.328, 0.0], [-9.228, 5.328, 0.0], [0.0, 0.0, 46.436]], "sites_fractional": [["Si", 0.0002, 0.5019, 0.591], ["Si", 0.1668, 0.8352, 0.5911], ["Si", 0.0026, 0.0041, 0.5876], ["Si", 0.1697, 0.3386, 0.5904], ["Si", 0.3322, 0.6676, 0.5886], ["Si", 0.3317, 0.1712, 0.5925], ["Si", 0.5006, 0.5084, 0.59], ["Si", 0.6696, 0.8371, 0.5874], ["Si", 0.502, 0.0008, 0.5925], ["Si", 0.6673, 0.336, 0.5905], ["Si", 0.834, 0.6651, 0.5902], ["Si", 0.837, 0.1669, 0.5911], ["C", 0.1651, 0.6684, 0.5768], ["C", 0.3354, 0.0037, 0.5788], ["C", 0.1694, 0.1709, 0.5764], ["C", 0.3337, 0.5032, 0.5757], ["C", 0.5002, 0.8357, 0.5767], ["C", 0.4991, 0.3365, 0.578], ["C", 0.6698, 0.6697, 0.5759], ["C", 0.8357, 0.0032, 0.5753], ["C", 0.6678, 0.1669, 0.5781], ["C", 0.8347, 0.5003, 0.5767], ["C", 0.0011, 0.8343, 0.5766], ["C", 0.0006, 0.3359, 0.5774], ["Si", 0.1658, 0.6666, 0.536], ["Si", 0.3339, 0.001, 0.5369], ["Si", 0.1678, 0.1677, 0.5358], ["Si", 0.3333, 0.5003, 0.5356], ["Si", 0.4998, 0.8341, 0.5358], ["Si", 0.4993, 0.3335, 0.5366], ["Si", 0.6673, 0.6668, 0.5356], ["Si", 0.8338, 0.0009, 0.5352], ["Si", 0.6666, 0.1664, 0.5367], ["Si", 0.8337, 0.4999, 0.536], ["Si", 0.0002, 0.8331, 0.5359], ["Si", 0.9998, 0.3339, 0.5363], ["C", 0.1667, 0.5, 0.5225], ["C", 0.3333, 0.8333, 0.5225], ["C", 0.1667, 1.0, 0.5225], ["C", 0.3333, 0.3333, 0.5225], ["C", 0.5, 0.6667, 0.5225], ["C", 0.5, 0.1667, 0.5225], ["C", 0.6667, 0.5, 0.5225], ["C", 0.8333, 0.8333, 0.5225], ["C", 0.6667, 1.0, 0.5225], ["C", 0.8333, 0.3333, 0.5225], ["C", 0.0, 0.6667, 0.5225], ["C", 0.0, 0.1667, 0.5225], ["Si", 0.1667, 0.5, 0.4817], ["Si", 0.3333, 0.8333, 0.4817], ["Si", 0.1667, 1.0, 0.4817], ["Si", 0.3333, 0.3333, 0.4817], ["Si", 0.5, 0.6667, 0.4817], ["Si", 0.5, 0.1667, 0.4817], ["Si", 0.6667, 0.5, 0.4817], ["Si", 0.8333, 0.8333, 0.4817], ["Si", 0.6667, 1.0, 0.4817], ["Si", 0.8333, 0.3333, 0.4817], ["Si", 0.0, 0.6667, 0.4817], ["Si", 0.0, 0.1667, 0.4817], ["C", 0.1667, 0.6667, 0.4681], ["C", 0.3333, 0.0, 0.4681], ["C", 0.1667, 0.1667, 0.4681], ["C", 0.3333, 0.5, 0.4681], ["C", 0.5, 0.8333, 0.4681], ["C", 0.5, 0.3333, 0.4681], ["C", 0.6667, 0.6667, 0.4681], ["C", 0.8333, 0.0, 0.4681], ["C", 0.6667, 0.1667, 0.4681], ["C", 0.8333, 0.5, 0.4681], ["C", 0.0, 0.8333, 0.4681], ["C", 0.0, 0.3333, 0.4681], ["Si", 0.1667, 0.6667, 0.4275], ["Si", 0.3333, 0.0, 0.4275], ["Si", 0.1667, 0.1667, 0.4275], ["Si", 0.3333, 0.5, 0.4275], ["Si", 0.5, 0.8333, 0.4275], ["Si", 0.5, 0.3333, 0.4275], ["Si", 0.6667, 0.6667, 0.4275], ["Si", 0.8333, 0.0, 0.4275], ["Si", 0.6667, 0.1667, 0.4275], ["Si", 0.8333, 0.5, 0.4275], ["Si", 0.0, 0.8333, 0.4275], ["Si", 0.0, 0.3333, 0.4275], ["C", 1.0, 0.5, 0.414], ["C", 0.1667, 0.8333, 0.414], ["C", 0.0, 0.0, 0.414], ["C", 0.1667, 0.3333, 0.414], ["C", 0.3333, 0.6667, 0.414], ["C", 0.3333, 0.1667, 0.414], ["C", 0.5, 0.5, 0.414], ["C", 0.6667, 0.8333, 0.414], ["C", 0.5, 1.0, 0.414], ["C", 0.6667, 0.3333, 0.414], ["C", 0.8333, 0.6667, 0.414], ["C", 0.8333, 0.1667, 0.414], ["Si", 1.0, 0.5, 0.3733], ["Si", 0.1667, 0.8333, 0.3733], ["Si", 0.0, 0.0, 0.3733], ["Si", 0.1667, 0.3333, 0.3733], ["Si", 0.3333, 0.6667, 0.3733], ["Si", 0.3333, 0.1667, 0.3733], ["Si", 0.5, 0.5, 0.3733], ["Si", 0.6667, 0.8333, 0.3733], ["Si", 0.5, 1.0, 0.3733], ["Si", 0.6667, 0.3333, 0.3733], ["Si", 0.8333, 0.6667, 0.3733], ["Si", 0.8333, 0.1667, 0.3733], ["C", 0.1667, 0.6667, 0.3597], ["C", 0.3333, 0.0, 0.3597], ["C", 0.1667, 0.1667, 0.3597], ["C", 0.3333, 0.5, 0.3597], ["C", 0.5, 0.8333, 0.3597], ["C", 0.5, 0.3333, 0.3597], ["C", 0.6667, 0.6667, 0.3597], ["C", 0.8333, 0.0, 0.3597], ["C", 0.6667, 0.1667, 0.3597], ["C", 0.8333, 0.5, 0.3597], ["C", 0.0, 0.8333, 0.3597], ["C", 0.0, 0.3333, 0.3597], ["H", 0.1667, 0.6667, 0.3366], ["H", 0.3333, 0.0, 0.3366], ["H", 0.1667, 0.1667, 0.3366], ["H", 0.3333, 0.5, 0.3366], ["H", 0.5, 0.8333, 0.3366], ["H", 0.5, 0.3333, 0.3366], ["H", 0.6667, 0.6667, 0.3366], ["H", 0.8333, 0.0, 0.3366], ["H", 0.6667, 0.1667, 0.3366], ["H", 0.8333, 0.5, 0.3366], ["H", 0.0, 0.8333, 0.3366], ["H", 0.0, 0.3333, 0.3366], ["Si", 0.9983, 0.5026, 0.9993], ["Si", 0.1681, 0.8385, 0.0028], ["Si", 0.9986, 0.0001, 0.9988], ["Si", 0.166, 0.335, 0.9964], ["Si", 0.3312, 0.6672, 0.9995], ["Si", 0.3359, 0.168, 0.9977], ["Si", 0.4984, 0.5032, 0.9988], ["Si", 0.6644, 0.8351, 0.0003], ["Si", 0.5003, 0.0007, 0.0013], ["Si", 0.667, 0.3338, 0.0029], ["Si", 0.8253, 0.6611, 0.0001], ["Si", 0.8322, 0.1678, 0.9977], ["C", 0.1659, 0.6686, 0.0139], ["C", 0.3357, 0.0047, 0.0142], ["C", 0.168, 0.1682, 0.0117], ["C", 0.331, 0.4997, 0.0126], ["C", 0.4976, 0.8329, 0.014], ["C", 0.4987, 0.3356, 0.0128], ["C", 0.6634, 0.6678, 0.0137], ["C", 0.8329, 0.0016, 0.013], ["C", 0.6671, 0.1661, 0.0142], ["C", 0.8334, 0.5006, 0.0147], ["C", 0.9959, 0.8322, 0.0135], ["C", 0.9998, 0.3347, 0.0121], ["Si", 0.1665, 0.6664, 0.0543], ["Si", 0.3339, 0.0015, 0.0545], ["Si", 0.1671, 0.1674, 0.0531], ["Si", 0.3325, 0.4995, 0.0535], ["Si", 0.4994, 0.8328, 0.0543], ["Si", 0.4996, 0.3337, 0.0539], ["Si", 0.6659, 0.6668, 0.0541], ["Si", 0.8336, 0.0007, 0.0537], ["Si", 0.6674, 0.167, 0.0545], ["Si", 0.8333, 0.4998, 0.0547], ["Si", 0.9987, 0.8332, 0.0541], ["Si", 0.0002, 0.3333, 0.0532], ["C", 0.1667, 0.5, 0.0677], ["C", 0.3333, 0.8333, 0.0677], ["C", 0.1667, 1.0, 0.0677], ["C", 0.3333, 0.3333, 0.0677], ["C", 0.5, 0.6667, 0.0677], ["C", 0.5, 0.1667, 0.0677], ["C", 0.6667, 0.5, 0.0677], ["C", 0.8333, 0.8333, 0.0677], ["C", 0.6667, 1.0, 0.0677], ["C", 0.8333, 0.3333, 0.0677], ["C", 0.0, 0.6667, 0.0677], ["C", 0.0, 0.1667, 0.0677], ["Si", 0.1667, 0.5, 0.1084], ["Si", 0.3333, 0.8333, 0.1084], ["Si", 0.1667, 1.0, 0.1084], ["Si", 0.3333, 0.3333, 0.1084], ["Si", 0.5, 0.6667, 0.1084], ["Si", 0.5, 0.1667, 0.1084], ["Si", 0.6667, 0.5, 0.1084], ["Si", 0.8333, 0.8333, 0.1084], ["Si", 0.6667, 1.0, 0.1084], ["Si", 0.8333, 0.3333, 0.1084], ["Si", 0.0, 0.6667, 0.1084], ["Si", 0.0, 0.1667, 0.1084], ["C", 0.1667, 0.6667, 0.122], ["C", 0.3333, 0.0, 0.122], ["C", 0.1667, 0.1667, 0.122], ["C", 0.3333, 0.5, 0.122], ["C", 0.5, 0.8333, 0.122], ["C", 0.5, 0.3333, 0.122], ["C", 0.6667, 0.6667, 0.122], ["C", 0.8333, 0.0, 0.122], ["C", 0.6667, 0.1667, 0.122], ["C", 0.8333, 0.5, 0.122], ["C", 0.0, 0.8333, 0.122], ["C", 0.0, 0.3333, 0.122], ["Si", 0.1667, 0.6667, 0.1627], ["Si", 0.3333, 0.0, 0.1627], ["Si", 0.1667, 0.1667, 0.1627], ["Si", 0.3333, 0.5, 0.1627], ["Si", 0.5, 0.8333, 0.1627], ["Si", 0.5, 0.3333, 0.1627], ["Si", 0.6667, 0.6667, 0.1627], ["Si", 0.8333, 0.0, 0.1627], ["Si", 0.6667, 0.1667, 0.1627], ["Si", 0.8333, 0.5, 0.1627], ["Si", 0.0, 0.8333, 0.1627], ["Si", 0.0, 0.3333, 0.1627], ["C", 1.0, 0.5, 0.1761], ["C", 0.1667, 0.8333, 0.1761], ["C", 0.0, 0.0, 0.1761], ["C", 0.1667, 0.3333, 0.1761], ["C", 0.3333, 0.6667, 0.1761], ["C", 0.3333, 0.1667, 0.1761], ["C", 0.5, 0.5, 0.1761], ["C", 0.6667, 0.8333, 0.1761], ["C", 0.5, 1.0, 0.1761], ["C", 0.6667, 0.3333, 0.1761], ["C", 0.8333, 0.6667, 0.1761], ["C", 0.8333, 0.1667, 0.1761], ["Si", 1.0, 0.5, 0.2169], ["Si", 0.1667, 0.8333, 0.2169], ["Si", 0.0, 0.0, 0.2169], ["Si", 0.1667, 0.3333, 0.2169], ["Si", 0.3333, 0.6667, 0.2169], ["Si", 0.3333, 0.1667, 0.2169], ["Si", 0.5, 0.5, 0.2169], ["Si", 0.6667, 0.8333, 0.2169], ["Si", 0.5, 1.0, 0.2169], ["Si", 0.6667, 0.3333, 0.2169], ["Si", 0.8333, 0.6667, 0.2169], ["Si", 0.8333, 0.1667, 0.2169], ["C", 0.1667, 0.6667, 0.2305], ["C", 0.3333, 0.0, 0.2305], ["C", 0.1667, 0.1667, 0.2305], ["C", 0.3333, 0.5, 0.2305], ["C", 0.5, 0.8333, 0.2305], ["C", 0.5, 0.3333, 0.2305], ["C", 0.6667, 0.6667, 0.2305], ["C", 0.8333, 0.0, 0.2305], ["C", 0.6667, 0.1667, 0.2305], ["C", 0.8333, 0.5, 0.2305], ["C", 0.0, 0.8333, 0.2305], ["C", 0.0, 0.3333, 0.2305], ["H", 0.1667, 0.6667, 0.2535], ["H", 0.3333, 0.0, 0.2535], ["H", 0.1667, 0.1667, 0.2535], ["H", 0.3333, 0.5, 0.2535], ["H", 0.5, 0.8333, 0.2535], ["H", 0.5, 0.3333, 0.2535], ["H", 0.6667, 0.6667, 0.2535], ["H", 0.8333, 0.0, 0.2535], ["H", 0.6667, 0.1667, 0.2535], ["H", 0.8333, 0.5, 0.2535], ["H", 0.0, 0.8333, 0.2535], ["H", 0.0, 0.3333, 0.2535], ["Zr", 0.1784, 0.5081, 0.653], ["N", 0.9194, 0.2536, 0.7812], ["Pr", 0.5552, 0.764, 0.7999], ["N", 0.1456, 0.6942, 0.9136], ["O", 0.5285, 0.9044, 0.7603], ["O", 0.1504, 0.1618, 0.9059], ["Pr", 0.2162, 0.4471, 0.7824], ["O", 0.319, 0.662, 0.9645], ["N", 0.8377, 0.6623, 0.6275], ["O", 0.9134, 0.7434, 0.9074], ["Pr", 0.5082, 0.7763, 0.6575], ["Zr", 0.6562, 0.9884, 0.9354], ["N", 0.9962, 0.8527, 0.677], ["N", 0.8203, 0.1608, 0.961], ["Pr", 0.2099, 0.1306, 0.8574], ["Pr", 0.1024, 0.1772, 0.6584], ["N", 0.7492, 0.2368, 0.7204], ["O", 0.4752, 0.8427, 0.9121], ["N", 0.447, 0.5772, 0.756], ["Zr", 0.1653, 0.5219, 0.9365], ["N", 0.5127, 0.4075, 0.7161], ["Pr", 0.5418, 0.1036, 0.8585], ["O", 0.6328, 0.451, 0.9102], ["Pr", 0.343, 0.0144, 0.6603], ["O", 0.0239, 0.3367, 0.6771], ["O", 0.9989, 0.0077, 0.6232], ["Pr", 0.2956, 0.8208, 0.7376], ["O", 0.9979, 0.0024, 0.9636], ["O", 0.3753, 0.0283, 0.7125], ["N", 0.9969, 0.5178, 0.9625], ["Zr", 0.9316, 0.8107, 0.7742], ["N", 0.6895, 0.7367, 0.6798], ["O", 0.1679, 0.3627, 0.7301], ["O", 0.6541, 0.8353, 0.9652], ["N", 0.1942, 0.2039, 0.8011], ["O", 0.8822, 0.8941, 0.7355], ["N", 0.5279, 0.2691, 0.7682], ["Zr", 0.5497, 0.2268, 0.7217], ["O", 0.6094, 0.675, 0.8746], ["O", 0.0068, 0.5112, 0.6278], ["Pr", 0.8069, 0.9153, 0.8655], ["O", 0.506, 0.0024, 0.9664], ["O", 0.5022, 0.9903, 0.6286], ["O", 0.7491, 0.3284, 0.8408], ["O", 0.2551, 0.4833, 0.8981], ["O", 0.1637, 0.8312, 0.6266], ["Pr", 0.0223, 0.3918, 0.8682], ["N", 0.1803, 0.6739, 0.6826], ["O", 0.7931, 0.6175, 0.7486], ["N", 0.1611, 0.9104, 0.7696], ["O", 0.844, 0.1591, 0.6262], ["Zr", 0.3134, 0.1159, 0.7858], ["Zr", 0.8398, 0.829, 0.6453], ["Pr", 0.6819, 0.6853, 0.9299], ["Zr", 0.9741, 0.1288, 0.8059], ["N", 0.8132, 0.9831, 0.912], ["O", 0.3519, 0.1698, 0.9624], ["O", 0.5047, 0.5337, 0.6244], ["Pr", 0.4018, 0.7003, 0.8723], ["Zr", 0.0181, 0.6833, 0.6589], ["Zr", 0.9916, 0.1463, 0.9353], ["Pr", 0.7568, 0.348, 0.9369], ["O", 0.673, 0.3441, 0.6255], ["Pr", 0.3655, 0.3384, 0.9271], ["Zr", 0.074, 0.7734, 0.8796], ["Zr", 0.833, 0.7328, 0.7076], ["O", 0.2795, 0.9563, 0.879], ["O", 0.6792, 0.8486, 0.6231], ["O", 0.1305, 0.6, 0.7604], ["O", 0.4534, 0.2772, 0.8638], ["Pr", 0.6496, 0.4912, 0.8583], ["N", 0.8104, 0.6379, 0.9639], ["N", 0.8388, 0.9189, 0.7948], ["O", 0.1741, 0.8567, 0.9675], ["O", 0.3459, 0.0318, 0.8207], ["O", 0.3179, 0.1697, 0.6286], ["O", 0.0143, 0.8939, 0.8533], ["O", 0.3262, 0.6674, 0.6242], ["Pr", 0.9925, 0.4446, 0.721], ["O", 0.8499, 0.5466, 0.6867], ["N", 0.1641, 0.3379, 0.9591], ["O", 0.3645, 0.5397, 0.6755], ["Pr", 0.7663, 0.0468, 0.7463], ["O", 0.0514, 0.6175, 0.853], ["Zr", 0.5813, 0.4889, 0.7634], ["Pr", 0.1757, 0.7526, 0.8104], ["Pr", 0.3461, 0.9605, 0.9291], ["O", 0.4968, 0.505, 0.9636], ["O", 0.5926, 0.9167, 0.8449], ["Pr", 0.8033, 0.3921, 0.7935], ["O", 0.5501, 0.2263, 0.6756], ["O", 0.9775, 0.1675, 0.8488], ["O", 0.9649, 0.3424, 0.9133], ["O", 0.9307, 0.6498, 0.7993], ["O", 0.6041, 0.1346, 0.911], ["N", 0.3124, 0.631, 0.8192], ["Pr", 0.7777, 0.2669, 0.6598], ["Pr", 0.5883, 0.4588, 0.6604], ["N", 0.1743, 0.3485, 0.6269], ["Zr", 0.3703, 0.4789, 0.7171], ["Zr", 0.0059, 0.7069, 0.9449], ["O", 0.6118, 0.5556, 0.8051]]}, "structure_after_r2scan": {"lattice_angstrom": [[9.228, 5.328, 0.0], [-9.228, 5.328, 0.0], [0.0, 0.0, 46.436]], "sites_fractional": [["Si", 0.9996, 0.4997, 0.591], ["Si", 0.166, 0.8334, 0.5909], ["Si", 0.0005, 0.0017, 0.5883], ["Si", 0.1682, 0.3368, 0.5897], ["Si", 0.3317, 0.6646, 0.5885], ["Si", 0.3315, 0.1684, 0.5927], ["Si", 0.4998, 0.5054, 0.5902], ["Si", 0.6689, 0.8343, 0.588], ["Si", 0.5015, 0.9972, 0.5925], ["Si", 0.6674, 0.3338, 0.5907], ["Si", 0.8332, 0.6645, 0.5907], ["Si", 0.8351, 0.1647, 0.5912], ["C", 0.1649, 0.6667, 0.5769], ["C", 0.3351, 0.0016, 0.5789], ["C", 0.1682, 0.1683, 0.5768], ["C", 0.3337, 0.5009, 0.5754], ["C", 0.4999, 0.8331, 0.5768], ["C", 0.499, 0.3342, 0.5782], ["C", 0.6688, 0.6673, 0.5761], ["C", 0.8344, 0.0011, 0.5757], ["C", 0.6664, 0.1649, 0.5781], ["C", 0.8343, 0.4994, 0.577], ["C", 0.0003, 0.8333, 0.5768], ["C", 0.999, 0.3339, 0.5771], ["Si", 0.1657, 0.6662, 0.5361], ["Si", 0.334, 0.0007, 0.537], ["Si", 0.1675, 0.1671, 0.5361], ["Si", 0.3333, 0.4999, 0.5355], ["Si", 0.4999, 0.8336, 0.5359], ["Si", 0.4992, 0.333, 0.5368], ["Si", 0.6672, 0.6665, 0.5358], ["Si", 0.8335, 0.0004, 0.5355], ["Si", 0.6663, 0.1659, 0.5367], ["Si", 0.8337, 0.4999, 0.5362], ["Si", 0.9998, 0.8329, 0.5361], ["Si", 0.9994, 0.3336, 0.5363], ["C", 0.1667, 0.5, 0.5225], ["C", 0.3333, 0.8333, 0.5225], ["C", 0.1667, 1.0, 0.5225], ["C", 0.3333, 0.3333, 0.5225], ["C", 0.5, 0.6667, 0.5225], ["C", 0.5, 0.1667, 0.5225], ["C", 0.6667, 0.5, 0.5225], ["C", 0.8333, 0.8333, 0.5225], ["C", 0.6667, 1.0, 0.5225], ["C", 0.8333, 0.3333, 0.5225], ["C", 0.0, 0.6667, 0.5225], ["C", 0.0, 0.1667, 0.5225], ["Si", 0.1667, 0.5, 0.4817], ["Si", 0.3333, 0.8333, 0.4817], ["Si", 0.1667, 1.0, 0.4817], ["Si", 0.3333, 0.3333, 0.4817], ["Si", 0.5, 0.6667, 0.4817], ["Si", 0.5, 0.1667, 0.4817], ["Si", 0.6667, 0.5, 0.4817], ["Si", 0.8333, 0.8333, 0.4817], ["Si", 0.6667, 1.0, 0.4817], ["Si", 0.8333, 0.3333, 0.4817], ["Si", 0.0, 0.6667, 0.4817], ["Si", 0.0, 0.1667, 0.4817], ["C", 0.1667, 0.6667, 0.4681], ["C", 0.3333, 0.0, 0.4681], ["C", 0.1667, 0.1667, 0.4681], ["C", 0.3333, 0.5, 0.4681], ["C", 0.5, 0.8333, 0.4681], ["C", 0.5, 0.3333, 0.4681], ["C", 0.6667, 0.6667, 0.4681], ["C", 0.8333, 0.0, 0.4681], ["C", 0.6667, 0.1667, 0.4681], ["C", 0.8333, 0.5, 0.4681], ["C", 0.0, 0.8333, 0.4681], ["C", 0.0, 0.3333, 0.4681], ["Si", 0.1667, 0.6667, 0.4275], ["Si", 0.3333, 0.0, 0.4275], ["Si", 0.1667, 0.1667, 0.4275], ["Si", 0.3333, 0.5, 0.4275], ["Si", 0.5, 0.8333, 0.4275], ["Si", 0.5, 0.3333, 0.4275], ["Si", 0.6667, 0.6667, 0.4275], ["Si", 0.8333, 0.0, 0.4275], ["Si", 0.6667, 0.1667, 0.4275], ["Si", 0.8333, 0.5, 0.4275], ["Si", 0.0, 0.8333, 0.4275], ["Si", 0.0, 0.3333, 0.4275], ["C", 1.0, 0.5, 0.414], ["C", 0.1667, 0.8333, 0.414], ["C", 0.0, 0.0, 0.414], ["C", 0.1667, 0.3333, 0.414], ["C", 0.3333, 0.6667, 0.414], ["C", 0.3333, 0.1667, 0.414], ["C", 0.5, 0.5, 0.414], ["C", 0.6667, 0.8333, 0.414], ["C", 0.5, 1.0, 0.414], ["C", 0.6667, 0.3333, 0.414], ["C", 0.8333, 0.6667, 0.414], ["C", 0.8333, 0.1667, 0.414], ["Si", 1.0, 0.5, 0.3733], ["Si", 0.1667, 0.8333, 0.3733], ["Si", 0.0, 0.0, 0.3733], ["Si", 0.1667, 0.3333, 0.3733], ["Si", 0.3333, 0.6667, 0.3733], ["Si", 0.3333, 0.1667, 0.3733], ["Si", 0.5, 0.5, 0.3733], ["Si", 0.6667, 0.8333, 0.3733], ["Si", 0.5, 1.0, 0.3733], ["Si", 0.6667, 0.3333, 0.3733], ["Si", 0.8333, 0.6667, 0.3733], ["Si", 0.8333, 0.1667, 0.3733], ["C", 0.1667, 0.6667, 0.3597], ["C", 0.3333, 0.0, 0.3597], ["C", 0.1667, 0.1667, 0.3597], ["C", 0.3333, 0.5, 0.3597], ["C", 0.5, 0.8333, 0.3597], ["C", 0.5, 0.3333, 0.3597], ["C", 0.6667, 0.6667, 0.3597], ["C", 0.8333, 0.0, 0.3597], ["C", 0.6667, 0.1667, 0.3597], ["C", 0.8333, 0.5, 0.3597], ["C", 0.0, 0.8333, 0.3597], ["C", 0.0, 0.3333, 0.3597], ["H", 0.1667, 0.6667, 0.3366], ["H", 0.3333, 0.0, 0.3366], ["H", 0.1667, 0.1667, 0.3366], ["H", 0.3333, 0.5, 0.3366], ["H", 0.5, 0.8333, 0.3366], ["H", 0.5, 0.3333, 0.3366], ["H", 0.6667, 0.6667, 0.3366], ["H", 0.8333, 0.0, 0.3366], ["H", 0.6667, 0.1667, 0.3366], ["H", 0.8333, 0.5, 0.3366], ["H", 0.0, 0.8333, 0.3366], ["H", 0.0, 0.3333, 0.3366], ["Si", 0.9999, 0.4983, 0.999], ["Si", 0.1666, 0.8353, 0.002], ["Si", 0.9996, 0.9994, 0.9991], ["Si", 0.1669, 0.3321, 0.9964], ["Si", 0.3309, 0.6657, 0.9998], ["Si", 0.3341, 0.163, 0.9974], ["Si", 0.4986, 0.5033, 0.998], ["Si", 0.6647, 0.8319, 0.0001], ["Si", 0.4989, 0.9969, 0.0007], ["Si", 0.6656, 0.3333, 0.0084], ["Si", 0.8269, 0.6626, 0.0001], ["Si", 0.8342, 0.1658, 0.9971], ["C", 0.1648, 0.6664, 0.0137], ["C", 0.3348, 0.001, 0.0137], ["C", 0.169, 0.1665, 0.0118], ["C", 0.3317, 0.4984, 0.0125], ["C", 0.4984, 0.8315, 0.0138], ["C", 0.4976, 0.3338, 0.0123], ["C", 0.6635, 0.6654, 0.0136], ["C", 0.8327, 1.0, 0.0128], ["C", 0.6671, 0.1658, 0.0132], ["C", 0.8339, 0.499, 0.0143], ["C", 0.997, 0.8318, 0.0135], ["C", 0.0001, 0.3316, 0.012], ["Si", 0.1664, 0.666, 0.0541], ["Si", 0.333, 0.0, 0.0542], ["Si", 0.1671, 0.1667, 0.053], ["Si", 0.3328, 0.4997, 0.0533], ["Si", 0.4991, 0.8322, 0.0541], ["Si", 0.4983, 0.3335, 0.0545], ["Si", 0.6657, 0.6669, 0.054], ["Si", 0.8339, 0.0005, 0.0535], ["Si", 0.6675, 0.1661, 0.0549], ["Si", 0.8344, 0.5004, 0.0552], ["Si", 0.9989, 0.8334, 0.054], ["Si", 0.0008, 0.3327, 0.0531], ["C", 0.1667, 0.5, 0.0677], ["C", 0.3333, 0.8333, 0.0677], ["C", 0.1667, 1.0, 0.0677], ["C", 0.3333, 0.3333, 0.0677], ["C", 0.5, 0.6667, 0.0677], ["C", 0.5, 0.1667, 0.0677], ["C", 0.6667, 0.5, 0.0677], ["C", 0.8333, 0.8333, 0.0677], ["C", 0.6667, 1.0, 0.0677], ["C", 0.8333, 0.3333, 0.0677], ["C", 0.0, 0.6667, 0.0677], ["C", 0.0, 0.1667, 0.0677], ["Si", 0.1667, 0.5, 0.1084], ["Si", 0.3333, 0.8333, 0.1084], ["Si", 0.1667, 1.0, 0.1084], ["Si", 0.3333, 0.3333, 0.1084], ["Si", 0.5, 0.6667, 0.1084], ["Si", 0.5, 0.1667, 0.1084], ["Si", 0.6667, 0.5, 0.1084], ["Si", 0.8333, 0.8333, 0.1084], ["Si", 0.6667, 1.0, 0.1084], ["Si", 0.8333, 0.3333, 0.1084], ["Si", 0.0, 0.6667, 0.1084], ["Si", 0.0, 0.1667, 0.1084], ["C", 0.1667, 0.6667, 0.122], ["C", 0.3333, 0.0, 0.122], ["C", 0.1667, 0.1667, 0.122], ["C", 0.3333, 0.5, 0.122], ["C", 0.5, 0.8333, 0.122], ["C", 0.5, 0.3333, 0.122], ["C", 0.6667, 0.6667, 0.122], ["C", 0.8333, 0.0, 0.122], ["C", 0.6667, 0.1667, 0.122], ["C", 0.8333, 0.5, 0.122], ["C", 0.0, 0.8333, 0.122], ["C", 0.0, 0.3333, 0.122], ["Si", 0.1667, 0.6667, 0.1627], ["Si", 0.3333, 0.0, 0.1627], ["Si", 0.1667, 0.1667, 0.1627], ["Si", 0.3333, 0.5, 0.1627], ["Si", 0.5, 0.8333, 0.1627], ["Si", 0.5, 0.3333, 0.1627], ["Si", 0.6667, 0.6667, 0.1627], ["Si", 0.8333, 0.0, 0.1627], ["Si", 0.6667, 0.1667, 0.1627], ["Si", 0.8333, 0.5, 0.1627], ["Si", 0.0, 0.8333, 0.1627], ["Si", 0.0, 0.3333, 0.1627], ["C", 1.0, 0.5, 0.1761], ["C", 0.1667, 0.8333, 0.1761], ["C", 0.0, 0.0, 0.1761], ["C", 0.1667, 0.3333, 0.1761], ["C", 0.3333, 0.6667, 0.1761], ["C", 0.3333, 0.1667, 0.1761], ["C", 0.5, 0.5, 0.1761], ["C", 0.6667, 0.8333, 0.1761], ["C", 0.5, 1.0, 0.1761], ["C", 0.6667, 0.3333, 0.1761], ["C", 0.8333, 0.6667, 0.1761], ["C", 0.8333, 0.1667, 0.1761], ["Si", 1.0, 0.5, 0.2169], ["Si", 0.1667, 0.8333, 0.2169], ["Si", 0.0, 0.0, 0.2169], ["Si", 0.1667, 0.3333, 0.2169], ["Si", 0.3333, 0.6667, 0.2169], ["Si", 0.3333, 0.1667, 0.2169], ["Si", 0.5, 0.5, 0.2169], ["Si", 0.6667, 0.8333, 0.2169], ["Si", 0.5, 1.0, 0.2169], ["Si", 0.6667, 0.3333, 0.2169], ["Si", 0.8333, 0.6667, 0.2169], ["Si", 0.8333, 0.1667, 0.2169], ["C", 0.1667, 0.6667, 0.2305], ["C", 0.3333, 0.0, 0.2305], ["C", 0.1667, 0.1667, 0.2305], ["C", 0.3333, 0.5, 0.2305], ["C", 0.5, 0.8333, 0.2305], ["C", 0.5, 0.3333, 0.2305], ["C", 0.6667, 0.6667, 0.2305], ["C", 0.8333, 0.0, 0.2305], ["C", 0.6667, 0.1667, 0.2305], ["C", 0.8333, 0.5, 0.2305], ["C", 0.0, 0.8333, 0.2305], ["C", 0.0, 0.3333, 0.2305], ["H", 0.1667, 0.6667, 0.2535], ["H", 0.3333, 0.0, 0.2535], ["H", 0.1667, 0.1667, 0.2535], ["H", 0.3333, 0.5, 0.2535], ["H", 0.5, 0.8333, 0.2535], ["H", 0.5, 0.3333, 0.2535], ["H", 0.6667, 0.6667, 0.2535], ["H", 0.8333, 0.0, 0.2535], ["H", 0.6667, 0.1667, 0.2535], ["H", 0.8333, 0.5, 0.2535], ["H", 0.0, 0.8333, 0.2535], ["H", 0.0, 0.3333, 0.2535], ["Zr", 0.1789, 0.5038, 0.6535], ["N", 0.9239, 0.2354, 0.7774], ["Pr", 0.5579, 0.737, 0.8005], ["N", 0.1536, 0.6868, 0.9138], ["O", 0.5112, 0.8674, 0.7607], ["O", 0.1471, 0.1623, 0.9029], ["Pr", 0.2301, 0.4252, 0.7825], ["O", 0.3181, 0.6614, 0.9647], ["N", 0.8374, 0.6628, 0.6283], ["O", 0.9033, 0.6981, 0.9052], ["Pr", 0.502, 0.7624, 0.6573], ["Zr", 0.6597, 0.9779, 0.9355], ["N", 0.9903, 0.8392, 0.6786], ["N", 0.8209, 0.1573, 0.9602], ["Pr", 0.2073, 0.1066, 0.8556], ["Pr", 0.1223, 0.1805, 0.657], ["N", 0.7448, 0.194, 0.7176], ["O", 0.4793, 0.8251, 0.9134], ["N", 0.4591, 0.5582, 0.7582], ["Zr", 0.1731, 0.5156, 0.9369], ["N", 0.5283, 0.3989, 0.7161], ["Pr", 0.5386, 0.0877, 0.8586], ["O", 0.6232, 0.4316, 0.9114], ["Pr", 0.343, 0.9991, 0.6599], ["O", 0.0287, 0.3342, 0.6784], ["O", 0.9964, 0.0032, 0.6242], ["Pr", 0.2852, 0.7941, 0.7343], ["O", 0.0016, 0.0042, 0.9639], ["O", 0.3769, 0.0161, 0.7129], ["N", 0.996, 0.5062, 0.9619], ["Zr", 0.9309, 0.7837, 0.7755], ["N", 0.6823, 0.7199, 0.6814], ["O", 0.1898, 0.3452, 0.7299], ["O", 0.6555, 0.8262, 0.965], ["N", 0.1966, 0.1763, 0.8001], ["O", 0.8684, 0.8624, 0.7374], ["N", 0.5343, 0.2476, 0.7682], ["Zr", 0.5547, 0.2069, 0.7202], ["O", 0.6176, 0.6664, 0.8742], ["O", 0.0054, 0.5063, 0.628], ["Pr", 0.8101, 0.9066, 0.865], ["O", 0.5111, 0.0003, 0.966], ["O", 0.4999, 0.981, 0.6286], ["O", 0.7376, 0.3094, 0.8411], ["O", 0.2709, 0.4786, 0.8993], ["O", 0.1614, 0.8299, 0.6263], ["Pr", 0.0625, 0.3839, 0.8678], ["N", 0.2115, 0.7025, 0.6798], ["O", 0.801, 0.5912, 0.7495], ["N", 0.1583, 0.8816, 0.7686], ["O", 0.8396, 0.1564, 0.6261], ["Zr", 0.3142, 0.0862, 0.7846], ["Zr", 0.8391, 0.8277, 0.6474], ["Pr", 0.6838, 0.6744, 0.9294], ["Zr", 0.9771, 0.111, 0.8037], ["N", 0.8161, 0.9674, 0.9126], ["O", 0.353, 0.164, 0.9621], ["O", 0.501, 0.5256, 0.6248], ["Pr", 0.4149, 0.6919, 0.8719], ["Zr", 0.0206, 0.6804, 0.6586], ["Zr", 0.9965, 0.1399, 0.9344], ["Pr", 0.767, 0.3334, 0.9331], ["O", 0.6742, 0.3395, 0.6256], ["Pr", 0.369, 0.3247, 0.9265], ["Zr", 0.076, 0.7516, 0.8784], ["Zr", 0.8264, 0.7077, 0.7083], ["O", 0.2796, 0.942, 0.8792], ["O", 0.6785, 0.8408, 0.6236], ["O", 0.1393, 0.5741, 0.762], ["O", 0.4479, 0.261, 0.864], ["Pr", 0.6487, 0.4722, 0.8591], ["N", 0.8165, 0.6389, 0.9642], ["N", 0.8373, 0.9004, 0.795], ["O", 0.1685, 0.8471, 0.9664], ["O", 0.3425, 0.0029, 0.8202], ["O", 0.317, 0.1646, 0.629], ["O", 0.0086, 0.8699, 0.8539], ["O", 0.3239, 0.6587, 0.6238], ["Pr", 0.9923, 0.3856, 0.7264], ["O", 0.8505, 0.5288, 0.6844], ["N", 0.1648, 0.3321, 0.9589], ["O", 0.3567, 0.5212, 0.6761], ["Pr", 0.7495, 0.0044, 0.7469], ["O", 0.0683, 0.5989, 0.8526], ["Zr", 0.59, 0.4666, 0.7644], ["Pr", 0.1841, 0.7243, 0.8082], ["Pr", 0.3455, 0.9339, 0.9288], ["O", 0.4972, 0.5014, 0.9628], ["O", 0.5947, 0.9028, 0.8447], ["Pr", 0.8032, 0.371, 0.795], ["O", 0.5514, 0.2178, 0.6755], ["O", 0.9852, 0.1552, 0.8464], ["O", 0.9698, 0.336, 0.9117], ["O", 0.9365, 0.6267, 0.8004], ["O", 0.6048, 0.1185, 0.9095], ["N", 0.3169, 0.5983, 0.8212], ["Pr", 0.7859, 0.269, 0.6605], ["Pr", 0.5983, 0.4548, 0.6593], ["N", 0.1707, 0.3496, 0.6261], ["Zr", 0.392, 0.4756, 0.7174], ["Zr", 0.0036, 0.6901, 0.9441], ["O", 0.6267, 0.5408, 0.8058]]}, "definitions": "The barrier for holes is the channel's valence edge less the insulator's, and that for electrons is the insulator's conduction edge less the channel's. By our own rule, the glass's valence edge passes over one filled level for every 20 anions, which in oxides usually puts it 0.2 to 0.7 eV under the highest, and with nitrogen can put it further. Its conduction edge passes over up to as many empty levels that are spread over fewer than ten atoms.", "run_times": ["r²SCAN and HSE06 on the channel's crystal in our DFT code (8 atoms): 8 s on 16 vCPUs (Intel Xeon).", "melt, quench and vibrations of the glass with PET-MAD, 6 runs (99 atoms): 1,447 to 1,537 s each on 4 vCPUs (AMD EPYC).", "r²SCAN relaxation of the glass in our DFT code, 6 runs (99 atoms): 322 to 1,583 s each on 16 vCPUs (Intel Xeon).", "levels of the glass in our DFT code, once with HSE06 and twice with dielectric-dependent PBE0, 6 runs (99 atoms): 261 to 982 s each on 16 vCPUs (AMD EPYC, Intel Xeon).", "melt and quench of the insulator on the channel with PET-MAD, 10 runs (270 atoms): 1,087 to 1,876 s each on 16 vCPUs (AMD EPYC).", "r²SCAN relaxation of the stack in our DFT code, 10 runs (366 atoms): 332 to 1,128 s each on 16 vCPUs (AMD EPYC, Intel Xeon)."]}